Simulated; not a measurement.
{"formula": "CaSF", "space_group": "Cmce", "property": "electric field gradients and quadrupole couplings", "method": {"name": "r²SCAN", "program": "dft", "known_error": "In our tests on 74 crystals, 83 quadrupole couplings of various elements lay typically 10% from the measured ones, and within 25% four times in five, though small ones can be far off."}, "notes": ["The gradients are for atoms at rest. Vzz is the tensor's principal value of largest size. A coupling is the size of eQVzz/h, for the isotope's tabulated quadrupole moment Q (Stone, IAEA, INDC(NDS)-0833, 2021).", "The remaining notes are on the crystal's structure and ground state.", "The gap in r²SCAN is typically 20 to 30% too narrow, by our tests."], "values": {"sites": {"Ca": {"Vzz_1e21_V_per_m2": -1.09, "asymmetry": 0.21, "isotope": "43Ca", "quadrupole_coupling_size_MHz": 1.07, "highest_NQR_line_MHz": 0.229}, "S": {"Vzz_1e21_V_per_m2": 25.9, "asymmetry": 0.02, "Vzz_axis": "towards a neighbouring S", "isotope": "33S", "quadrupole_coupling_size_MHz": 43.5, "highest_NQR_line_MHz": 21.7}, "F": {"Vzz_1e21_V_per_m2": -1.12, "asymmetry": 0.23}}}, "structure": {"cell": {"a": 12.384, "b": 5.78, "c": 5.768}, "sites": [["Ca", "8d", 0.1505, 0, 0], ["S", "8f", 0, 0.1282, 0.3715], ["F", "8e", 0.25, 0.2635, 0.25]], "relaxed_in": "r²SCAN", "starting_structure": "a calculated one from the Alexandria database"}, "ground_state": {"method": "r²SCAN", "program": "dft", "energy_above_hull_meV_per_atom": 52, "magnetic_order": "none"}, "notes_on_the_results": {"notes": ["Among the atoms of S, Vzz lies along 2 different directions.", "By Löwdin's projections, S's p orbital along the axis of Vzz holds 1.06 electrons, and the two across it 1.75 each on average. These counts move charge from anions to cations, so they compare only between sites with like neighbours, and to about 0.03 electron. In our tests such counts followed large changes of a gradient, but not always those of about 10%."]}, "run_times": {"this_property": ["r²SCAN single point with electric field gradients (12 atoms, 200 k-points): 9 s on 4 vCPUs (AMD EPYC).", "r²SCAN single point (12 atoms, 200 k-points): 12 s on 4 vCPUs (AMD EPYC).", "Together these used 84 vCPU-seconds."]}}